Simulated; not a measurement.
{"film": "amorphous In–Ga–Zn oxide (In:Ga:Zn = 10:1:1)", "defect": "one added H", "series": "Added H atoms in amorphous In–Ga–Zn oxide (In:Ga:Zn = 10:1:1), from site to site", "method": "Plane-wave PAW DFT in our DFT code, at the one k-point (¼, ¼, ¼) and at the film's own fixed lattice. r²SCAN found the structures, with the middle of a smooth cutoff at 330 eV in the searches and then at 540 eV. HSE06, DD-PBE0 and HISS are single points at those structures, at 510 eV. DD-PBE0 has 1/ε∞ = 0.25 of exact exchange, by the film's calculated ε∞, and HISS is a double range-separated hybrid. An even number of electrons was relaxed without spin, and then tested for a lower magnetic state in r²SCAN, but in the hybrids only at saddles with a narrow gap. \"HSE06, relaxed\" is no single point, but has each structure converged again in HSE06. At each charge DFT relaxed starting structures about the site, and for a full shell that stayed there a learned potential proposed more. The lowest form at the site was taken, which needn't be the lowest in the cell. Where hops were searched, it then settled, step by step, into any lower minimum that it reaches with its electrons kept, either over less than 0.2 eV or, if that minimum is no hop away, by a way no higher than its lowest hop. Values are for the settled form unless they say otherwise. H was searched throughout one sphere, of radius 3.5 Å about an O, so its forms lie at different places. At +1 it's a hydroxyl. At −1 it was searched as H⁻ on metal, and separately as a hydroxyl beside two electrons that metals trap within 4.2 Å of the H, and a level takes the lower of those in each method unless it says otherwise. That second search mostly began by drawing two metals together as the O between them made way. It had no learned potential, hops or settling, so how fast its form arises is unknown, and charge 0 wasn't started from it. A formation energy has the Fermi level at the conduction edge, counts O from ½O₂ and H from ½H₂ at rest, and has Kumagai and Oba's correction for a charge's images. A level (q/q′) is the Fermi level at which those charges tie. Levels are counted from the same method's conduction edge in the perfect cell, with its atoms at rest, so a negative one is in the gap and a positive one in the band. That edge is at Γ, from a 2×2×2 mesh. Electrons that spread over more than a quarter of the atoms are the band's, and give no value. Atoms' shares and charges, lengths and harmonic wavenumbers are r²SCAN's. A free energy adds the ideal gas and three modes for each atom that comes or goes, and no other change in the film's vibrations or edges. To see whether the glass itself had relaxed, each full shell's form was undone, with any missing O put back in the best of up to 25 holes. A form one hop away wasn't, and may include such a gain. It's the end of one of the lowest few hops, and others may end lower. In, Ga and Zn count as bonded to O within 2.65, 2.35 and 2.5 Å, and to H within 2.45, 2.2 and 2.25. A bond to O is broken or made if it passes that by 0.15 Å on both sides. Coordinates are in Å from the O, the vacant site, the H or the middle of two H.", "film's_making": "The film is modelled by 7 cubic, periodic and stoichiometric cells of 177 atoms, with no surface and no hydrogen of their own. A learned potential cooled each from a melt, at 30 K/ps from 1,900 to 700 K, at no pressure. Most compositions were cooled more slowly, but those like this one then tend to crystallise. 1 more of this film's cells was dropped for beginning to crystallise. r²SCAN relaxed the cells to zero pressure, though a cube keeps a shear stress of about 1 GPa, and aged them: it put a vacancy (neutral, and +2) or a proton at each O, or a hydride beside each metal atom, relaxed, undid that and relaxed again, and kept any form that was over 0.04 eV lower with no O–O or metal–metal bond. A wider search can still find lower ones. A sputtered or ALD film isn't made so, and its structure may differ.", "known_errors": "At 34 sites r²SCAN's search was repeated with twice the effort and another seed. Of their 60 forms, 49 kept their energy within 0.05 eV. Seven came out lower, by up to 0.4 eV (about 30% of r²SCAN's gap), and four higher, by up to 0.75. Forms in five compositions were relaxed again in cells eight times as large, in r²SCAN at the lower cutoff and with no new search. Some bare vacancies then gave their electrons to the band, and fell by 0.4 to 1.5 eV (30% of r²SCAN's gap or more), so the small cell can hold forms that a film wouldn't. They were all three neutral ones whose filled level lay within 0.3 eV of the conduction edge, three of 13 from there to 0.7, and seven of nine at +1 within 0.6, but none of 13 deeper forms. With electrons kept at the defect, 39 levels moved by 0.05 eV (root mean square; 4% of that gap), and 81 formation energies by 0.06, but 20 others, in which more than five atoms move over 0.5 Å, by 0.18 (15%). At the same structures, 16 r²SCAN levels differed in VASP by 0.04 eV, and 40 formation energies by 0.07 (root mean squares; 3 and 5% of the gap). From each method's conduction edge, 29 levels lay on average 0.57 eV higher in r²SCAN than in the RPA with G₀W₀'s edge, and 0.40 higher in HSE06 (19 and 14% of G₀W₀'s gap). DD-PBE0's and HISS's differed from the RPA's by 2 and 5% of it (root mean squares), though their gaps are 17% wider. Those tests were made before the hydroxyl was searched at −1. With about twice the starts its energy stayed within 0.05 eV at 17 of 24 sites, fell at six, by up to 0.3 eV (about 25% of r²SCAN's gap), and rose at one, by 0.4. A site then also starts from the whole cell's other minima, which lowered about one in eight, by a median of 0.3 eV and up to 1.2. Others may be missed by as much. In cells eight times as large, 20 forms with two electrons trapped beside one H were relaxed again too. Five of the nine whose filled level lay over r²SCAN's conduction edge or within 0.3 eV of it gave them to the band, but none of 11 deeper ones. With their electrons kept, their levels moved by 0.05 eV (root mean square; 3% of r²SCAN's gap). With the hydroxyl, 13 r²SCAN levels differed in VASP by 0.02 eV (2% of the gap), and 11 lay on average 0.57 eV over the RPA's, HSE06's 0.36 over, DD-PBE0's 0.04 under and HISS's 0.06 over (19, 12, 1 and 2% of G₀W₀'s gap). The correction for images puts its whole charge at the H, which by a model of two point charges lowers its level by about 0.02 eV.", "lab_check": "We found no measured thermodynamic level or formation energy of this defect in an amorphous film, so those and their trends with composition are unchecked. r²SCAN and HSE06 make H a shallow donor in crystalline ZnO, In₂O₃ and β-Ga₂O₃, as H or muonium is observed to be, while DD-PBE0 and HISS put its (+1/−1) level 0.3 eV under β-Ga₂O₃'s conduction edge. In dense amorphous InGaZnO₄ each method makes the lowest H⁺ stabler than the lowest H⁻ up to the conduction edge, in all eight cells, and in HSE06 no neutral atom was stable at any of 58 sites, as measured carriers and muons imply. A hydroxyl beside two trapped electrons, which was searched after that check, is stabler than the cell's lowest H⁺ at the edge in one of them in DD-PBE0 and HISS, and in none in r²SCAN or HSE06. With no bar set, H⁻'s filled level there (at the 50 or so sites where it stood out from the valence band) was on average 27% shallower in HSE06 than a measured state that grows with H but may be OH's, and 3 to 6% deeper in HISS and DD-PBE0. Five of hydrogen's harmonic wavenumbers in crystalline ZnO and In₂O₃ were 5.3% from measured ones in r²SCAN (root mean square, with the stretches' anharmonicity taken out), which just misses our bar of 5%. HSE06's gap of amorphous InGaZnO₄ is 21% under measured ones, and DD-PBE0's and HISS's are 8 to 9% over.", "cell": {"atoms": "In60 Ga6 Zn6 O105", "side_Å": 13.31, "film's_density_g/cm³": 6.57}, "site": "cell 2, site 77, an O that was chosen at random, apart from its cell's others", "cell's_gap_eV": {"r²SCAN": 1.1, "HSE06": 2.11, "DD-PBE0": 2.8, "HISS": 3.0, "HSE06, relaxed": 2.17}, "calculated_static_permittivity_in_the_correction": 14.6, "charges": [{"charge": "+1", "starting_structures": "52, of which 12 went to another place or bonding", "hydrogen_is": "a hydroxyl", "hydrogen": [{"nearest_O_Å": 1.003, "next_O_Å": 1.62, "between_those_O_Å": 2.62, "nearest_O's_metals": "Zn at 2.13 Å (5 O), In at 2.20 Å (6 O), In at 2.28 Å (5 O)", "Bader_charge_e": 0.61}], "from_the_chosen_site_Å": 1.45, "film's_change": {"furthest_move": "O by 0.46 Å", "bonds_broken": "1 Ga–O"}, "atoms_within_3.5_Å_xyz": "H 0.00 0.00 0.00; O 0.74 0.56 0.38; O -1.19 -1.00 -0.46; Zn 0.80 -0.50 2.23; In 2.00 0.95 -1.37; Ga -0.40 -2.59 -0.06; In -2.54 0.24 0.80; O 0.20 1.05 -2.61; In 0.15 2.73 0.74; O -1.15 -0.19 2.59; In -1.47 -0.22 -2.45; O 0.49 -2.37 1.54; O -1.72 2.18 1.37; O -2.61 1.17 -1.20; O 1.30 3.03 -1.13", "H's_wavenumbers_cm⁻¹": [2950, 1167, 1060], "formation_energy_eV": {"r²SCAN": -1.3, "HSE06": -1.16, "DD-PBE0": -0.87, "HISS": -0.84, "HSE06, relaxed": -1.14}, "of_which_the_images'_correction_in_r²SCAN_eV": 0.1, "to_add_for_a_free_energy_eV": {"for its H, against 0.05 bar of H₂": {"100 °C": 0.44}}}, {"charge": "0", "searched_without": "any start from the hydroxyl beside trapped electrons, which with one electron may be a form too, and the lowest", "starting_structures": "2, of which 2 gave electrons to the conduction band", "no_form": "r²SCAN found none here, and the hybrids weren't tried."}, {"charge": "−1", "searched_as": "H⁻ on metal", "starting_structures": "45, of which 4 went to another place or bonding and 17 gave electrons to the conduction band", "hydrogen_is": "H on metal", "hydrogen": [{"nearest_O_Å": 2.443, "its_metals": "Zn at 1.82 Å (5 O), In at 1.97 Å (5 O), In at 2.11 Å (6 O)", "Bader_charge_e": -0.5}], "from_the_chosen_site_Å": 3.1, "film's_change": {"furthest_move": "O by 0.82 Å", "move_over_0.5_Å": "1 O", "bonds_made": "1 In–O"}, "atoms_within_3.5_Å_xyz": "H 0.00 0.00 0.00; Zn 0.21 0.90 1.57; In 0.02 0.14 -1.96; In -1.93 -0.72 0.48; O -0.42 -0.95 2.21; O 2.10 0.37 -1.29; O -2.00 -0.38 -1.61; O -1.86 1.31 1.35; O 0.79 2.66 0.44; O 2.25 0.49 1.89; O 1.00 -1.83 -2.15; O -1.39 -2.75 -0.28; Zn 0.53 -3.06 -0.71; O -0.46 2.12 -2.41; In 2.75 1.73 0.15; O 1.59 -2.80 1.01; Ga 2.90 -1.37 -1.39", "H's_wavenumbers_cm⁻¹": [1395, 1002, 692], "highest_filled_Kohn–Sham_level_with_over_8%_on_H,_where_near_or_over_the_valence_edge_eV": {"r²SCAN": -0.64, "HSE06": -1.43, "DD-PBE0": -2.1, "HISS": -2.19, "HSE06, relaxed": -1.5}, "formation_energy_eV": {"r²SCAN": 1.71, "HSE06": 1.6, "DD-PBE0": 1.29, "HISS": 1.21, "HSE06, relaxed": 1.56}, "of_which_the_images'_correction_in_r²SCAN_eV": 0.08, "to_add_for_a_free_energy_eV": {"for its H, against 0.05 bar of H₂": {"100 °C": 0.31, "250 °C": 0.43}}}, {"charge": "−1", "searched_as": "a hydroxyl beside two trapped electrons", "starting_structures": "99, of which 79 gave electrons to the conduction band and 6 trapped their charge elsewhere in the film. The structure given was relaxed from a minimum of another search in this cell", "hydrogen_is": "a hydroxyl", "hydrogen": [{"nearest_O_Å": 0.988, "next_O_Å": 1.87, "between_those_O_Å": 2.75, "nearest_O's_metals": "Ga at 2.03 Å (5 O), Zn at 2.24 Å (4 O), In at 2.39 Å (6 O)", "Bader_charge_e": 0.6}], "trapped_electrons": {"of_the_highest_filled_level": "In with 3 O has 16% (and gains 0.63 e), In with 4 O has 14% (and gains 0.53 e)", "closest_of_those_metals": "In–In at 2.82 Å, against 3.57 in the perfect film"}, "from_the_chosen_site_Å": 2.85, "film's_change": {"furthest_move": "O by 2.43 Å", "move_over_0.5_Å": "3 O and 1 Ga", "bonds_broken": "3 In–O", "bonds_made": "3 In–O"}, "atoms_within_3.5_Å_xyz": "H 0.00 0.00 0.00; O 0.23 -0.91 0.32; O 0.39 1.39 -1.19; O -1.60 0.59 1.61; Ga 1.63 0.03 -1.79; Ga -0.76 -1.03 2.08; Zn -0.70 -1.80 -1.52; In 2.10 0.00 1.49; O 1.11 1.88 1.55; O -0.23 -0.48 -2.84; O 2.84 0.54 -0.43; Zn -0.99 2.47 1.22; O -2.52 -1.36 -0.83; O 1.90 -1.89 -1.70; In -3.19 0.66 -0.01; In -1.13 1.59 -2.64; O 0.83 -0.76 3.09; In 1.57 2.95 -0.32", "H's_wavenumbers_cm⁻¹": [3299, 1046, 933], "trapped_electrons'_Kohn–Sham_level_eV": {"r²SCAN": -0.83, "HSE06": -1.5, "DD-PBE0": -2.17, "HISS": -2.15, "HSE06, relaxed": -1.54}, "formation_energy_eV": {"r²SCAN": 1.74, "HSE06": 1.54, "DD-PBE0": 1.23, "HISS": 1.28, "HSE06, relaxed": 1.5}, "of_which_the_images'_correction_in_r²SCAN_eV": 0.06, "to_add_for_a_free_energy_eV": {"for its H, against 0.05 bar of H₂": {"100 °C": 0.44}}, "relaxed_at_+1,_in_r²SCAN_at_the_lower_cutoff": {"over_the_form_given_at_+1_eV": 0.92, "film's_furthest_atom_from_its_first_place_Å": 1.66}}], "level_(+1/−1)_from_the_conduction_edge_eV": {"r²SCAN": 1.5, "HSE06": 1.35, "DD-PBE0": 1.05, "HISS": 1.03, "HSE06, relaxed": 1.32}, "that_level_with_each_form_at_−1_eV": {"searched as H⁻ on metal": {"r²SCAN": 1.5, "HSE06": 1.38, "DD-PBE0": 1.08, "HISS": 1.03, "HSE06, relaxed": 1.35}, "searched as a hydroxyl beside two trapped electrons": {"r²SCAN": 1.52, "HSE06": 1.35, "DD-PBE0": 1.05, "HISS": 1.06, "HSE06, relaxed": 1.32}}, "stable_charge_at_the_conduction_edge,_before_any_hop": {"r²SCAN": "+1", "HSE06": "+1", "DD-PBE0": "+1", "HISS": "+1", "HSE06, relaxed": "+1"}, "those_methods_agree_on_it": true, "notes": ["In the second form at −1, the film doesn't go back once the defect is undone, but in r²SCAN stays 1.59 eV over where it began."], "note_on_the_runs": "A run of rough relaxations has up to four, with the time of all and the steps of the longest.", "run_times": ["rough r²SCAN relaxations of a search, in our DFT code, 31 runs (177 to 178 atoms): 32 to 619 s each on 8 vCPUs (AMD EPYC, Intel Xeon).", "relaxations with a learned potential, and not DFT, 2 runs (178 atoms): 4 to 6 s each on one shared H100.", "r²SCAN relaxation and single point, in our DFT code, 5 runs (177 to 178 atoms): 215 to 444 s each on 8 vCPUs (AMD EPYC, Intel Xeon).", "single points in HSE06, DD-PBE0, HISS, with the search for lower states, in our DFT code, 3 runs (177 to 178 atoms): 39 to 40 s each on one H200.", "HSE06 relaxation and single point, in our DFT code, 3 runs (177 to 178 atoms): 27 to 30 s each on one H200.", "r²SCAN force constants by finite differences, in our DFT code, 3 runs (178 atoms): 317 to 575 s each on 8 vCPUs (AMD EPYC).", "the molecule H₂ in each method, in our DFT code (2 atoms): 65 s on one H200.", "rough r²SCAN relaxations of a search, in our DFT code, 28 runs (177 to 178 atoms): 122 to 2,532 s each on 4 vCPUs (AMD EPYC, Intel Xeon).", "single points in HSE06, DD-PBE0, HISS, with the search for lower states, in our DFT code (178 atoms): 44 s on one H100.", "HSE06 relaxation and single point, in our DFT code (178 atoms): 42 s on one H100.", "single points in r²SCAN, HSE06, DD-PBE0, HISS, with the search for lower states, in our DFT code (177 atoms): 156 s on one H200.", "single points in HSE06, with the search for lower states, in our DFT code (177 atoms): 43 s on one H200."]}